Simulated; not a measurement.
{"step": "Ni(EtCp)* → Ni* + (EtCp)*", "abbreviations": {"EtCp": "ethylcyclopentadienyl, C7H9"}, "face": "δ-Ni₂Si(100)", "about": "Part of a network of reactions for the thermal atomic layer deposition of Ni2Si on itself. The slab was cut from the crystal at rev-vdW-DF2's lattice (a = 5.016, b = 3.715, c = 7.040 Å), and is 6.9 Å thick, with its lowest 44% of atoms held and Ni outermost. In rev-vdW-DF2 it had the lowest surface energy, by only 1 to 3%, of 57 endings of 9 low-index faces that aren't polar, each in its smallest cell, at chemical potentials midway between those of the film's equilibria with its two neighbouring solids. In rev-vdW-DF2's tests of this slab with Cl, CO and an adatom, a finer k-mesh than the energies' moved an energy of adsorption by up to 0.007 eV (0.5%), a wider cell (where the site was the same) by 0.009 eV (0.7%), and more held layers by 0.07 eV (5.0%), where the percentages are of those energies' mean size. The film is taken to be this form of the crystal, though it may grow in another, or be amorphous.", "method": "Plane-wave PAW DFT in our DFT code. rev-vdW-DF2 made the structures and vibrations, from starts that learned potentials proposed, and r²SCAN+rVV10, optB88-vdW and RPBE are single points on those structures. optB88-vdW is close kin to rev-vdW-DF2, so their agreement shows little, and RPBE has no dispersion, so it binds large fragments too weakly. A star marks what is adsorbed. Each fragment is alone in its cell on a clean face, where a film that grows is crowded and rough. Energies are electronic, with no zero-point energy unless they say so. The slab is Ni48Si24, with its lowest 32 atoms held, in a cell of 1.05 nm² by 25 Å, with a dipole correction. Its k-mesh is 2×2 shifted for structures and 3×3 for energies, which are extrapolated from a Gaussian smearing of 0.2 eV. Each energy had a search for lower electronic states. rev-vdW-DF2's also tested for a magnet, and the other methods have spin only where it found one. Wavenumbers are with the slab held still, so by the reduced mass the stretch of a bond to one of its atoms is too low, by up to about half where that atom is much the lighter. Reactants and products are each at their lowest found, and apart, from runs that aren't among those timed here. Atoms count as bonded within 1.22 times the sum of their covalent radii plus 0.1 Å, and hollows of different stacking aren't told apart.", "search": "The learned potential PET-MAD began 32 scans, and refined the lowest, which it also tried at 24 other places. Another learned potential climbed from 32 copies of the lowest tops. DFT tried 5 of the lowest paths, and a lower one may exist. Moves between sites and conformers are taken to be faster than the step. One calculator jumped between all these structures, which is the likely cause of any warning on its trajectory's energy.", "known_errors": ["Against 15 barriers of small molecules on Ru, Rh, Ir and NiAl, derived from measurements (three are those of functionals that match molecular beams, one of them RPBE), the mean absolute error was 0.41 eV (46% of the mean size) in rev-vdW-DF2, 0.50 (55%) in r²SCAN+rVV10, 0.35 (39%) in optB88-vdW and 0.16 (18%) in RPBE. On average rev-vdW-DF2 put the 7 from the gas 0.56 eV (77%) too low, the 5 splittings on the surface 0.29 eV (31%) too low and the 3 recombinations 0.28 eV (22%) too high. In rev-vdW-DF2, 29 differences between them of over 0.2 eV (0.87 on average) were 58% off, and 86% had the right sign. So rev-vdW-DF2 missed our pass mark (0.2 eV and 25%, with differences under 50% off and 85% right in sign). RPBE met it. Trends between faces are barely tested. No measured case had a halogen, a precursor or a large ligand, or was on Mo or a silicide.", "In all 26 whole reactions that were checked against tabulated enthalpies (of metal halides, carbonyls and RuO₄), all four methods put the way from the gaseous precursor to the film too far uphill, by a mean 1.6 to 1.9 eV a molecule (47% to 57% of the mean size). Their spread doesn't show this error, and how it's shared among the steps is unknown.", "A random 162 steps were searched again on PET-MAD alone, about three times as hard and from another seed. In rev-vdW-DF2 its top was over 0.1 eV lower (about 14% of a typical barrier) in 24, and that much higher in 11. Only 10 of the lower ones were converged saddles that lead to the products, and those were at most 0.5 eV lower.", "As a test of the program alone, VASP made r²SCAN+rVV10 single points on the same structures for 1099 steps of smaller fragments without spin. Its barriers differed from our DFT code's by a mean 0.004 eV (0.6% of their mean size), and by at most 0.03."], "outcome": "The top is a saddle that was converged on DFT's forces, with a negative curvature along its mode. DFT relaxations from its two sides gave the structures before and after it. Those could stop at 0.05 eV/Å, so either may be a shelf and no true minimum.", "top_above_the_reactants_eV": {"rev-vdW-DF2": 0.77, "r²SCAN+rVV10": 0.97, "optB88-vdW": 0.71, "RPBE": 0.75, "range": "0.26 eV, 32% of their mean size (0.26 eV without RPBE)"}, "reaction_energy_eV": {"rev-vdW-DF2": 0.35, "r²SCAN+rVV10": 0.53, "optB88-vdW": 0.22, "RPBE": 0.23, "range": "0.31 eV, 93% of their mean size (0.31 eV without RPBE)", "signs": "agree"}, "rates": {"about": "By transition-state theory, at kT/h over the highest in free energy of the top and the two sides, with no tunnelling, diffusion or count of equivalent paths. Where two fragments meet, a constant is per site, and is to be multiplied by both coverages. The adsorbate's atoms vibrate harmonically on a rigid slab, with imaginary modes and those under 50 cm⁻¹ raised to that, which understates the entropy of what is loosely bound.", "°C": [200, 300, 400], "forward": {"rev-vdW-DF2_zero_point_change_to_the_top_eV": -0.04, "rev-vdW-DF2_prefactor_over_the_top_at_300_°C_per_s": "1.0e+13", "log10_rate_constant_per_s": {"rev-vdW-DF2": [5.2, 6.6, 7.6], "r²SCAN+rVV10": [3.1, 4.9, 6.1], "optB88-vdW": [5.8, 7.1, 8.0], "RPBE": [5.4, 6.8, 7.7], "range": [2.7, 2.2, 1.9], "range_without_RPBE": [2.7, 2.2, 1.9]}}, "backward": {"rev-vdW-DF2_zero_point_change_to_the_top_eV": -0.07, "rev-vdW-DF2_prefactor_over_the_top_at_300_°C_per_s": "6.5e+12", "log10_rate_constant_per_s": {"rev-vdW-DF2": [9.1, 9.8, 10.3], "r²SCAN+rVV10": [8.8, 9.6, 10.1], "optB88-vdW": [8.3, 9.2, 9.7], "RPBE": [7.9, 8.8, 9.5], "range": [1.2, 1.0, 0.8], "range_without_RPBE": [0.8, 0.6, 0.6]}}}, "in_rev-vdW-DF2": {"apart": {"Ni(EtCp)*": "Ni to 2 Ni and 2 Si; C to 1 Ni (×4)", "Ni*": "Ni to 4 Ni and 3 Si", "(EtCp)*": "C to 1 Ni (×4)"}, "along_the_path": {"before": {"eV_against_the_top_on_the_structures_mesh": -0.62, "parting_Ni1–C10_Å": 1.98, "bonded": "Ni to 4 Ni and 2 Si; C to 1 Ni (×4)"}, "top": {"eV_against_the_top_on_the_structures_mesh": 0.0, "parting_Ni1–C10_Å": 2.88, "bonded": "Ni to 2 Ni and 2 Si; C to 1 Ni (×5)"}, "after": {"eV_against_the_top_on_the_structures_mesh": -0.18, "parting_Ni1–C10_Å": 3.88, "bonded": "Ni to 4 Ni and 3 Si; C to 1 Ni (×5)"}}, "at_the_top": {"bonds_to_the_slab_Å": {"Ni1–Si(s)": [2.22, 2.24], "Ni1–Ni(s)": [2.46, 2.49], "C9–Ni(s)": [2.07], "C10–Ni(s)": [2.23], "C12–Ni(s)": [2.04], "C14–Ni(s)": [2.35], "C16–Ni(s)": [2.15]}, "own_bonds_Å": {"C2–C6": 1.53, "C6–C9": 1.51, "C9–C10": 1.44, "C10–C12": 1.46, "C12–C14": 1.43, "C9–C16": 1.46, "C14–C16": 1.47}, "bader_charge_e": -0.46, "bader_charges_e": {"Ni1": -0.12, "C2": 0.02, "C6": 0.06, "C9": -0.09, "C10": -0.13, "C12": -0.13, "C14": -0.13, "C16": -0.13}, "work_function_eV": {"clean": 4.95, "with_it": 4.09}, "d_band_centre_of_the_bonded_atoms_when_clean_eV": -1.59, "largest_move_of_a_slab_atom_Å": 0.58, "wavenumbers_cm-1": "44i 50 72 80 104 145 190 199 206 213 250 263 351 401 530 564 599 627 648 707 756 778 826 857 945 958 974 1010 1036 1052 1115 1171 1240 1259 1278 1314 1331 1360 1380 1423 1437 1446 2889 2922 2939 2985 2988 3007 3024 3027 3059", "structure_Å": "Ni1 0.00 0.00 0.39; C2 3.95 -0.85 2.96; H3 2.97 -0.92 3.46; H4 4.69 -1.36 3.59; H5 3.88 -1.39 2.00; C6 4.37 0.60 2.74; H7 4.48 1.10 3.72; H8 5.36 0.64 2.26; C9 3.40 1.46 1.95; C10 1.96 1.37 2.00; H11 1.43 0.56 2.51; C12 1.40 2.71 1.84; H13 0.47 3.01 2.35; C14 2.48 3.61 1.55; H15 2.45 4.68 1.78; C16 3.72 2.83 1.55; H17 4.66 3.31 1.87; Ni(s) -0.64 -0.65 -1.92; Ni(s) 1.06 1.14 -1.52; Si(s) -1.22 1.55 -0.65; Si(s) 1.59 -1.12 -0.68; Ni(s) 2.90 0.66 0.10; Ni(s) 0.49 3.00 0.03; Ni(s) 2.15 4.87 -0.40; Ni(s) 4.67 2.44 -0.34"}}, "run_times": ["a search for a fragment's poses with the learned potential PET-MAD (89 atoms): 849 s on 16 vCPUs (AMD EPYC).", "a search for a step's saddles with the learned potential PET-MAD (89 atoms): 1,260 s on 16 vCPUs (Intel Xeon).", "rev-vdW-DF2 search for a saddle and its ends in our DFT code, with the learned potential PET-MAD choosing the steps, 2 runs (89 atoms): 694 to 2,847 s each on 16 vCPUs (AMD EPYC, Intel Xeon).", "rev-vdW-DF2 relaxation of a slab in our DFT code (72 atoms): 23 s on 16 vCPUs (AMD EPYC).", "rev-vdW-DF2 single point on a slab in our DFT code, with a search for lower electronic states, 3 runs (72 to 89 atoms): 17 to 501 s each on 16 vCPUs (AMD EPYC, Intel Xeon).", "r²SCAN+rVV10 single point on a slab in our DFT code, with a search for lower electronic states, 2 runs (72 to 89 atoms): 100 to 133 s each on 16 vCPUs (AMD EPYC).", "optB88-vdW single point on a slab in our DFT code, with a search for lower electronic states, 2 runs (72 to 89 atoms): 37 to 48 s each on 16 vCPUs (AMD EPYC).", "RPBE single point on a slab in our DFT code, with a search for lower electronic states, 2 runs (72 to 89 atoms): 30 to 44 s each on 16 vCPUs (AMD EPYC).", "searches for saddles and their ends with a learned potential, and not DFT (89 atoms): 13 s on one shared H100.", "rev-vdW-DF2 force constants of an adsorbate by finite differences in our DFT code, 3 runs (89 atoms): 564 to 993 s each on 16 vCPUs (AMD EPYC, Intel Xeon)."]}